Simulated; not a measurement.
{"formula": "Hg4SeS3", "space_group": "Pmn2_1", "property": "orbital make-up of the electronic states", "method": {"name": "r²SCAN+rVV10, with Löwdin's projections of the states", "program": "our DFT code", "known_error": "In our tests on 61 crystals, our DFT code and VASP agreed within 0.05 eV on a centre and 1 point on a share nine times in ten, but another choice of orbitals often changes a share by 10 to 60% of itself, and typically moves a centre by 0.1 eV, or by 0.3 for an early metal's d and 0.7 for a metal's p."}, "notes": ["Our DFT code projects the states on free atoms' orbitals, made orthogonal by Löwdin's method, and our own script averages over energy, so counts and shares are approximate.", "A shell's centre is the mean energy of the middle 80% of its filled states, over all its element's atoms, and its marks are the means around their 10% and 90% points. Its count includes its share of the bonds, so a formally empty shell has one too.", "Energies are from the Fermi level, and states are counted down to −17 eV. A shell may have gaps between its marks, so its centre is a mean and needn't be a level. Weight in a distant band can pull a mark far out, and the centre too.", "Densities of states are of both spins, and are converged to about 5%, except beside narrow peaks and in dips. Those at the Fermi level are averaged over about 0.1 eV, so beside a steep edge they take in its tail.", "The rest of the states lies in shells that aren't named, such as most elements' outer s, or in no orbital, as between the atoms. Most metals' empty p shells aren't projected on, so their neighbours' counts and shares take in part of that weight.", "These states are calculated without spin–orbit coupling, which would split Hg 5d and Se 4p."], "caution": "The crystal's structure or ground state is in some doubt; see the notes after the results.", "structure": {"cell": {"a": 8.417, "b": 7.297, "c": 6.884}, "sites": [["Hg", "2a", 0, 0.1611, 0], ["Hg", "2a", 0, 0.8212, 0.4847], ["Hg", "4b", 0.2442, 0.6625, 0.9818], ["Se", "2a", 0, 0.1648, 0.6124], ["S", "2a", 0, 0.8288, 0.1124], ["S", "4b", 0.2486, 0.3342, 0.1105]], "relaxed_in": "r²SCAN+rVV10", "starting_structure": "a calculated one from the Alexandria database"}, "values": {"filled_shells": {"Hg 5d": {"electrons_per_atom": 10.0, "centre_eV": -6.57, "lower_mark_eV": -7.1, "upper_mark_eV": -4.9}, "Se 4p": {"electrons_per_atom": 5.0, "centre_eV": -2.44, "lower_mark_eV": -6.4, "upper_mark_eV": -0.8}, "S 3p": {"electrons_per_atom": 5.0, "centre_eV": -2.87, "lower_mark_eV": -6.8, "upper_mark_eV": -0.9}}, "states_at_the_fermi_level_per_eV_per_atom": 0.004, "mean_states_per_eV_per_atom_in_ranges_from_the_fermi_level": {"−1.5 to 0 eV": 0.63, "−0.3 to 0 eV": 0.13, "0 to 0.3 eV": 0.001, "0 to 1.5 eV": 0.019}, "shares_at_the_fermi_level_percent": {"S 3p": 60, "Se 4p": 24, "Hg 5d": 15, "the rest": 1}, "states_at_the_fermi_level_per_eV_per_atom_of_its_element": {"Hg 5d": 0.001, "Se 4p": 0.007, "S 3p": 0.006}}, "ground_state": {"method": "r²SCAN+rVV10", "program": "our DFT code", "energy_above_hull_meV_per_atom": 42, "magnetic_order": "none"}, "notes_on_the_results": {"notes": ["Within 1.5 eV of the Fermi level the density of states, per eV and atom and averaged over about 0.1 eV, is highest (1.25) at −1.40 eV. It stays above half of that from −2.53 to −0.78 eV. Unaveraged, it is under 0.002, as in a gap or a very light band, from about −0.02 to +0.28 eV.", "The remaining notes are on the crystal's structure and ground state.", "The ground state's bands, in r²SCAN+rVV10, touch or overlap only slightly, and that functional can close a real gap."]}, "run_times": {"this_property": ["Our DFT code, r²SCAN+rVV10 single point with density of states (16 atoms, 5×5×5 k-mesh, 720-point k-mesh for the density of states): 82 s on 16 vCPUs (AMD EPYC)."]}}